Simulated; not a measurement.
{"formula": "Sm3NiGaS7", "space_group": "P6_3", "property": "altermagnetism and spin splitting", "method": {"name": "r²SCAN", "program": "our DFT code", "known_error": "Its classing of a given order agreed with a second analysis for all 137 antiferromagnets in our tests, and r²SCAN overstated the largest splitting by 40% in the one metal that we set against photoemission (Yang et al., arXiv:2405.12575)."}, "notes": ["These values belong to the calculated collinear order, which may well not be the real one, and another order would have others.", "A mean splitting is over a k-mesh with points where symmetry allows no splitting, which in our tests made it typically 5% too low, and can hide most of a small one.", "The class leaves out the moments of the 4f electrons that are held in the core, and so holds only while those have no order of their own.", "The remaining notes are on the crystal's structure and ground state.", "Sm is calculated as trivalent, with its 4f electrons held in the core, so their moment and levels are left out. Its PAW file is pslibrary's, regenerated with an added f projector that was set by agreement with VASP.", "Sm's empty 4f level may really lie below the conduction band, and narrow the gap.", "r²SCAN can choose the wrong magnetic order, or give one to a crystal that really has none."], "caution": "Some of these results are doubtful; see the notes after them.", "values": {"is_altermagnet_without_4f_moments": true, "largest_spin_moment_within_a_sphere_without_4f_moments_μB": 1.38, "wave_type": "g", "mean_splitting_in_the_top_1_eV_of_filled_states_eV": 0.022, "mean_splitting_in_the_bottom_1_eV_of_empty_states_eV": 0.01, "largest_splitting_in_those_filled_states_eV": 0.096, "is_clearly_below_other_sorts_of_order": false, "best_other_order_less_best_altermagnet_meV_per_magnetic_atom": -0.1}, "structure": {"cell": {"a": 9.746, "c": 6.188}, "sites": [["Sm", "6c", 0.1566, 0.376, 0], ["Ni", "2a", 0, 0, 0.1732], ["Ga", "2b", "1/3", "2/3", 0.5755], ["S", "2b", "1/3", "2/3", 0.2132], ["S", "6c", 0.0896, 0.5671, 0.7262], ["S", "6c", 0.0984, 0.2288, 0.4121]], "relaxed_in": "r²SCAN", "starting_structure": "a calculated one from the Materials Project"}, "ground_state": {"method": "r²SCAN", "program": "our DFT code", "energy_above_hull_meV_per_atom": 0, "magnetic_order_without_4f_moments": "antiferromagnetic"}, "notes_on_the_results": {"notes": ["In the calculated order, spins are opposed in all of the Ni–Ni pairs at 3.09 Å. The real crystal's pattern can be another.", "It is an altermagnet, of g-wave type. No translation or inversion takes one spin's atoms to the other's, but a sixfold screw rotation does. So the two spins' bands are split, with a sign that changes across four surfaces through Γ. Of the orders that were searched, the best that isn't an altermagnet lies within 0.5 meV per Ni of it, which is too close to rank. That compares the best order of each sort on the structure and k-points of the search's rougher runs, and so leaves out what each gains by relaxing. The two oppose about the same shares of the near pairs of spins, so a list of orders by those shares may show them as one. An order that alternates from cell to cell is no altermagnet. For each of the 3 distinct ways to double the cell, the one that is most like this order was also run, with no atom moved from this order's own relaxed structure. The lowest of those, which alternates across the (100) planes, lies within 0.5 meV per Ni of it, which is too close to rank. The energy that is given for the best other order counts the lowest of the doubled cells too.", "The splittings leave out spin–orbit coupling, and are between each band and the same band of the other spin at its k-point. The largest splitting found in the top 1 eV of the filled states is 0.096 eV, between −0.27 and −0.18 eV from the valence top, at a point near k = (0.27, 0, 0.29). Bands are paired in order of energy, which understates a splitting where they cross. Here k is in the reciprocal axes of the conventional cell.", "The remaining notes are on the crystal's structure and ground state.", "Without a U, the gap in r²SCAN of a compound with moments on an open d shell can be several times too narrow."]}, "run_times": {"this_property": ["Our DFT code, r²SCAN single point, 4 runs (spin-polarised): from 32 s (24 atoms, 96 k-points) to 1.7 min (48 atoms, 48 k-points) on 16 vCPUs (AMD EPYC), summing to 4.5 min."]}}